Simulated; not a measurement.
{"formula": "ZnTiMo(PO4)3", "space_group": "R3c", "property": "band gap and magnetic moments under pressure", "method": {"name": "r²SCAN+U (U = 1.4 eV on Ti and 2.7 eV on Mo), from cells of slightly less and more volume with the shape and atoms relaxed, at 0 K", "program": "dft", "known_error": "In our tests of r²SCAN on nine mostly stiff crystals without moments, the gap's dE/d ln V was on average 1.0 eV from the measured one and its dE/dP 7 meV per GPa, though a soft crystal's error per GPa can be many times that, and those tests say nothing of a magnet's slopes."}, "notes": ["The remaining notes are on the crystal's structure and ground state.", "The gap in r²SCAN+U may be too narrow, but a U on Mo or W can also open a gap in a crystal that is really a metal.", "r²SCAN+U can choose the wrong magnetic order, or give one to a crystal that really has none."], "caution": "Some of these results are doubtful; see the notes after them.", "structure": {"cell": {"a": 8.67, "c": 20.753}, "sites": [["Zn", "6a", 0, 0, -0.0011], ["Ti", "6a", 0, 0, 0.1447], ["Mo", "6a", 0, 0, 0.3578], ["P", "18b", 0.0085, 0.3012, 0.2495], ["O", "18b", 0.002, 0.1902, 0.1896], ["O", "18b", 0.0097, 0.1871, 0.9245], ["O", "18b", 0.0232, 0.2153, 0.3097], ["O", "18b", 0.1748, 0.4885, 0.2401]], "relaxed_in": "r²SCAN+U (U = 1.4 eV on Ti and 2.7 eV on Mo)", "starting_structure": "a calculated one from the Alexandria database"}, "values": {"gap_slope_with_pressure_meV_per_GPa": -2.8, "gap_slope_with_log_volume_eV": 0.39, "least_direct_gap_slope_with_log_volume_eV": 0.37, "log_moment_slope_with_log_volume": 0.07, "hydrostatic_bulk_modulus_GPa": 136}, "ground_state": {"method": "r²SCAN+U", "program": "dft", "energy_above_hull_meV_per_atom": 40, "band_gap_eV": 1.39, "magnetic_order": "antiferromagnetic", "kind_of_order_is_decided_in_this_method": false}, "notes_on_the_results": {"notes": ["With 2% less and more volume (steps of 0.02 in ln V), and the shape and atoms relaxed, in the same magnetic order, the pressure changes by +2.85 and −2.57 GPa, which is a bulk modulus of 136 GPa. Each 1% of volume changes a by 0.26% and c by 0.49%.", "The r²SCAN+U gap changes by −6 meV when squeezed and by +9 meV when stretched, so dE/d ln V is 0.39 eV and dE/dP is −2.8 meV per GPa.", "The gap stays direct, so the least direct gap has nearly the same slope.", "The integral of the spin density's size, which is 0.17 μB per atom, changes by −0.14% when squeezed and by +0.13% when stretched, so d ln m/d ln V is 0.07.", "A slope of under 1 eV in the volume is within the method's error, so even its sign is unsure.", "The remaining notes are on the crystal's structure and ground state.", "The magnetic order is undecided, since the lowest states are too close to rank with confidence.", "The gap depends on the order: in r²SCAN+U and on the same k-points, another state, with a net moment of 3.0 μB per formula unit, has a gap that is 0.17 eV narrower."]}, "run_times": {"this_property": ["r²SCAN+U relaxation in a fixed cell, 5 runs (36 atoms, 108 k-points, spin-polarised): from 68 s (4 steps) to 2.5 min (6 steps) on 16 vCPUs (AMD EPYC), summing to 8.7 min.", "r²SCAN+U single point with band energies, 3 runs (36 atoms, 108 k-points, bands at 33 k-points, spin-polarised): 50 to 53 s each on 16 vCPUs (AMD EPYC), summing to 2.5 min.", "Together these used 3.0 vCPU-hours."]}}